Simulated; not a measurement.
{"formula": "C38H8F20Mo2N2O8", "space_group": "P-1", "property": "Bader charges", "method": {"name": "r²SCAN+rVV10, with Bader's analysis of the density", "program": "our DFT code", "known_error": "In our tests on over 100 crystals, our DFT code's and VASP's mean charges of an element differed by 0.01 e in the median, and by about 0.3 e at most, in perchlorates, where our DFT code's match a calculation with all the electrons."}, "notes": ["Sites are numbered by element in the order of the structure's list, and are given only where an element's atoms differ by 0.05 e or more.", "A Bader charge is not an oxidation state: in a salt it's usually smaller, and in an alloy it also counts how the atoms share the space.", "Our own script averages the atoms' charges, and gives any maximum of the density on a bond between two like atoms of a non-metal or metalloid to those atoms.", "The remaining notes are on the crystal's structure and ground state.", "The gap in r²SCAN+rVV10 is typically 20 to 30% too narrow, by our tests."], "structure": {"cell": {"a": 8.714, "b": 9.53, "c": 11.055, "alpha": 99.99, "beta": 93.49, "gamma": 101.09}, "sites": [["N", "2i", 0.2465, 0.2514, 0.0164], ["H", "2i", 0.0769, 0.0843, 0.9149], ["H", "2i", 0.242, 0.902, 0.8999], ["H", "2i", 0.3834, 0.7614, 0.8947], ["H", "2i", 0.4322, 0.4048, 0.1133], ["Mo", "2i", 0.0515, 0.4138, 0.0205], ["C", "2i", 0.0531, 0.3301, 0.5649], ["C", "2i", 0.0799, 0.2945, 0.4423], ["C", "2i", 0.1097, 0.4829, 0.7751], ["C", "2i", 0.143, 0.4516, 0.6434], ["C", "2i", 0.1973, 0.1136, 0.9573], ["C", "2i", 0.2017, 0.3815, 0.3973], ["C", "2i", 0.2388, 0.7009, 0.1332], ["C", "2i", 0.2623, 0.5377, 0.596], ["C", "2i", 0.2927, 0.504, 0.4739], ["C", "2i", 0.2918, 0.0116, 0.9485], ["C", "2i", 0.3234, 0.9463, 0.2688], ["C", "2i", 0.3562, 0.8111, 0.2183], ["C", "2i", 0.3953, 0.2921, 0.0671], ["C", "2i", 0.3832, 0.107, 0.6699], ["C", "2i", 0.4198, 0.9745, 0.6212], ["C", "2i", 0.4323, 0.0509, 0.3493], ["C", "2i", 0.447, 0.0522, 0.0029], ["C", "2i", 0.4979, 0.1974, 0.0624], ["C", "2i", 0.5051, 0.7871, 0.2528], ["O", "2i", 0.0429, 0.5886, 0.8097], ["O", "2i", 0.1322, 0.7444, 0.074], ["O", "2i", 0.1427, 0.3991, 0.8444], ["O", "2i", 0.2437, 0.5667, 0.1211], ["F", "2i", -0.0063, 0.1771, 0.3687], ["F", "2i", 0.0616, 0.7552, 0.3911], ["F", "2i", 0.184, 0.9783, 0.2463], ["F", "2i", 0.2355, 0.3446, 0.2827], ["F", "2i", 0.2409, 0.1307, 0.6421], ["F", "2i", 0.3157, 0.8744, 0.5436], ["F", "2i", 0.3547, 0.6521, 0.6707], ["F", "2i", 0.3929, 0.1732, 0.4033], ["F", "2i", 0.4122, 0.5838, 0.4304], ["F", "2i", 0.4529, 0.337, 0.7917]], "relaxed_in": "r²SCAN+rVV10", "starting_structure": "a measured one from the Crystallography Open Database"}, "values": {"mean_charges_e": {"N": -1.32, "H": 0.09, "Mo": 1.52, "C": 0.58, "O": -1.22, "F": -0.67}, "charges_of_unlike_sites_e": {"C1": 0.62, "C2": 0.67, "C3": 1.7, "C4": 0.08, "C5": 0.55, "C6": 0.68, "C7": 1.64, "C8": 0.6, "C9": 0.65, "C10": -0.02, "C11": 0.64, "C12": 0.08, "C13": 0.56, "C14": 0.66, "C15": 0.64, "C16": 0.64, "C17": -0.01, "C18": -0.03, "C19": 0.64}, "mean_basin_volumes_Å3": {"N": 13.7, "H": 6.4, "Mo": 13.6, "C": 8.5, "O": 15.2, "F": 15.2}}, "ground_state": {"method": "r²SCAN+rVV10", "program": "our DFT code", "energy_above_hull_meV_per_atom": 365, "magnetic_order": "none"}, "notes_on_the_results": {"notes": ["The basins leave out 4% of the cell, where the density is under 0.001 electrons per bohr³.", "The remaining notes are on the crystal's structure and ground state.", "Its volume ends 7% smaller than in the measured structure from which it began. The calculation leaves out thermal and zero-point expansion."]}, "run_times": {"this_property": ["Our DFT code, r²SCAN+rVV10 single point with Bader charges (78 atoms, 48 k-points): 73 s on 16 vCPUs (AMD EPYC)."]}}